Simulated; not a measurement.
{"formula": "La8Si5As", "space_group": "I-4", "property": "electric field gradients and quadrupole couplings", "method": {"name": "r²SCAN", "program": "dft", "known_error": "In our tests on 74 crystals, 83 quadrupole couplings of various elements lay typically 10% from the measured ones, and within 25% four times in five, though small ones can be far off."}, "notes": ["The gradients are for atoms at rest. Vzz is the tensor's principal value of largest size. A coupling is the size of eQVzz/h, for the isotope's tabulated quadrupole moment Q (Stone, IAEA, INDC(NDS)-0833, 2021). A site's number counts its element's sites in the structure's order."], "caution": "Some of these results are doubtful; see the notes after them.", "values": {"sites": {"La1": {"Vzz_1e21_V_per_m2": -6.25, "asymmetry": 0.41, "isotope": "139La", "quadrupole_coupling_size_MHz": 31.2, "highest_NQR_line_MHz": 6.56}, "La2": {"Vzz_1e21_V_per_m2": -7.04, "asymmetry": 0.11, "isotope": "139La", "quadrupole_coupling_size_MHz": 35.1, "highest_NQR_line_MHz": 7.51}, "Si1": {"Vzz_1e21_V_per_m2": 1.78, "asymmetry": 0.0}, "Si2": {"Vzz_1e21_V_per_m2": 1.51, "asymmetry": 0.13}, "As": {"Vzz_1e21_V_per_m2": 5.71, "asymmetry": 0.0, "Vzz_axis": "along c", "isotope": "75As", "quadrupole_coupling_size_MHz": 42.9, "highest_NQR_line_MHz": 21.5}}}, "structure": {"cell": {"a": 9.327, "c": 9.324}, "sites": [["La", "8g", 0.0663, 0.3161, 0.94], ["La", "8g", 0.0683, 0.1828, 0.3087], ["Si", "2a", 0, 0, 0], ["Si", "8g", 0.1253, 0.2489, 0.625], ["As", "2c", 0, 0.5, 0.25]], "relaxed_in": "r²SCAN", "starting_structure": "a guess, made by putting other elements into another crystal's structure, and relaxing or resizing it with learned potentials"}, "ground_state": {"method": "r²SCAN", "program": "dft", "energy_above_hull_meV_per_atom": 2, "magnetic_order": "none"}, "notes_on_the_results": {"notes": ["By Löwdin's projections, As's p orbital along the axis of Vzz holds 1.29 electrons, and the two across it 1.31 each on average. These counts move charge from anions to cations, so they compare only between sites with like neighbours, and to about 0.03 electron. In our tests an imbalance of under 0.2 electron followed the gradient poorly.", "At La1, La2, Si1 and Si2, a coarser mesh of k-points may change the gradient by up to a quarter, or by 0.04 × 10²¹ V/m² where it is small."]}, "run_times": {"this_property": ["r²SCAN single point with electric field gradients, 2 runs (14 atoms): 13 s (6×6×6 k-mesh) and 27 s (500 k-points) on 16 vCPUs (AMD EPYC).", "r²SCAN single point (14 atoms, 6×6×6 k-mesh): 14 s on 16 vCPUs (AMD EPYC).", "Together these used 14 vCPU-minutes."]}}